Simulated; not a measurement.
{"formula": "Cd4BeS5", "space_group": "I-4", "property": "point defect", "of": {"defect": "S on Cd's site"}, "method": {"name": "HSE06 supercell at one k-point, with the atoms held where r²SCAN left them after a search in PBEsol, and corrected for its size", "program": "VASP 6.6.1, with our DFT code for the band gap and the permittivities, and pydefect 0.10.1 for the correction"}, "notes": ["VASP then ran HSE06 on six of the defect's structures and on the perfect cell, with the atoms held. Those are the states that were stable in r²SCAN or might become so, and the hybrid hasn't tested any other charge. The valence-band top is the perfect cell's highest level, moved by r²SCAN's step from its k-point to the true top, and the gap of 2.6 eV is HSE06's by our DFT code.", "Only the nearest neighbours are listed, so longer bonds may be left out.", "The remaining notes are on the crystal's structure and ground state.", "The gap in r²SCAN is typically 20 to 30% too narrow, by our tests."], "caution": "Some of these results are doubtful; see the notes after them.", "values": {"host_band_gap_eV": 2.6, "stable_charges": [3, 2, 1, 0, -2], "further_charges_may_be_stable": true, "transition_levels": [{"charges": "+3/+2", "above_valence_band_eV": 0.03, "below_conduction_band_eV": 2.56}, {"charges": "+2/+1", "above_valence_band_eV": 0.09, "below_conduction_band_eV": 2.5}, {"charges": "+1/0", "above_valence_band_eV": 0.63, "below_conduction_band_eV": 1.96}, {"charges": "0/-2", "above_valence_band_eV": 2.05, "below_conduction_band_eV": 0.54}]}, "structure": {"cell": {"a": 8.922, "c": 5.691}, "sites": [["Cd", "8g", 0.1045, 0.2902, 0.4999], ["Be", "2a", 0, 0, 0], ["S", "2c", 0, 0.5, 0.25], ["S", "8g", 0.0837, 0.8217, 0.786]], "relaxed_in": "r²SCAN", "starting_structure": "a calculated one, made by putting other elements into a structure from the Materials Project or the Crystallography Open Database and relaxing it with the learned potential PET-OMat"}, "ground_state": {"method": "r²SCAN", "program": "our DFT code", "energy_above_hull_meV_per_atom": 25, "magnetic_order": "none"}, "notes_on_the_results": {"notes": ["Charges from +4 to −2 were calculated, in a supercell of 50 atoms whose images lie 10.6 Å apart. There, at one mean-value k-point, away from Γ, VASP relaxed 28 defect structures with PBEsol, and then, with r²SCAN, the best at each charge that the defect held. A relaxation stops, often at its first step in the second functional, once it is predicted to gain under 4 meV more in the first or 8 meV in the second, and that gain is counted. One that runs out of steps may have up to 50 meV left. The size correction (after Kumagai and Oba) uses a static permittivity of 9.1.", "As the Fermi level rises through the gap, the defect's charge goes from +3 to +2, then +1, then 0, then −2. (+3/+2) lies 0.03 eV above the valence-band top and 2.56 eV below the conduction-band bottom. (+2/+1) lies 0.09 eV above the valence-band top and 2.50 eV below the conduction-band bottom. (+1/0) lies 0.63 eV above the valence-band top and 1.96 eV below the conduction-band bottom. (0/−2) lies 2.05 eV above the valence-band top and 0.54 eV below the conduction-band bottom. It takes more than one electron at once, but there the charge −1 lies 0.10 eV higher, so near that a negative U isn't shown.", "Counting from the valence-band top, the study from r²SCAN's energies, in the same gap, has (+2/+1) at 0.22 eV; (+1/0) at 0.71 eV; (0/−2) at 1.98 eV.", "At a charge of +3, with one unpaired electron and 65% of the atoms' spin on one S, it has 3 S at 1.99 to 2.20 Å, where Cd had 4 S at 2.54 Å (of which 1 S is now 3.04 Å away), and lies 0.3 Å off the site. At a charge of +2, it has 2 S at 2.02 to 2.11 Å, where Cd had 4 S at 2.54 Å (of which 2 S are now 2.75 to 2.79 Å away), and lies 0.3 Å off the site. At a charge of +1, with one unpaired electron and 65% of the atoms' spin on two S, it has 2 S at 2.07 to 2.10 Å, where Cd had 4 S at 2.54 Å (of which 2 S are now 2.99 Å away), and lies 0.5 Å off the site. At a charge of 0, it has 2 S at 2.13 to 2.17 Å, where Cd had 4 S at 2.54 Å (of which 2 S are now 2.85 to 3.36 Å away), and lies 0.9 Å off the site. At a charge of −2, it has 1 S at 2.14 Å and 1 Cd at 2.58 Å, where Cd had 4 S at 2.54 Å (of which 3 S are now 3.01 to 3.61 Å away), and lies 1.7 Å off the site, and one S atom has moved 1.1 Å away from the defect's site.", "That near the valence-band top, and at so high a charge, (+3/+2) and (+2/+1) may not lie in the gap at all, given the error of the correction for the cell's size.", "The charge +2 is stable by only 0.03 eV, which is within this method's error, so it may not be stable at all. HSE06 often makes so wide a gap too narrow, by a few tenths of an eV or, in the widest, by over 2 eV, so levels may lie further from one edge or both than is given, and one just inside the true gap may be missed."], "on_the_method": {"known_error": "This sort of defect wasn't checked systematically, but donors' levels deeper than 0.1 eV were 0.3 eV from measured ones on average, and anion vacancies' 0.5 eV."}}, "run_times": {"this_property": ["Our DFT code, r²SCAN single point (10 atoms, 45 k-points): 7 s on 4 vCPUs (Intel Xeon 6975P-C).", "Our DFT code, HSE06 single point (10 atoms, 45 k-points): 35 s on 16 vCPUs (AMD EPYC).", "Our DFT code, r²SCAN single point with band energies (10 atoms, 5×5×5 k-mesh, bands at 4 k-points): 13 s on 4 vCPUs (AMD EPYC).", "Our DFT code, r²SCAN DFPT Γ-point phonons, permittivity and Born charges with their ground state (10 atoms, 81 k-points, further k-points of its own for the field's response): 49 s on 16 vCPUs (AMD EPYC).", "pydefect, finite-size charge corrections, 33 runs: 2 to 3 s each on 4 vCPUs (AMD EPYC), summing to 91 s.", "Its runs, timed or not, include those on the perfect crystal, and the semilocal search for the defect's structures."]}}